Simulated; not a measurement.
{"material": "amorphous Y₀.₇Hf₀.₃O₁.₄₁N₀.₁₆ on 4H-SiC", "family": "amorphous insulators on GaN and silicon carbide", "design": {"channel": "4H-SiC", "host": "Y", "guest": "Hf", "share": 0.3, "nitrogen": 0.1}, "what": "one periodic stack of partly crystallised Y₀.₇Hf₀.₃O₁.₄₁N₀.₁₆ and 4H-SiC(0001), with two interfaces", "formula": "Hf11Y25C120H24N7O61Si120", "method": "Quenched from the melt with the learned potential PET-MAD, and partly relaxed in r²SCAN with the channel's inner planes held. The barriers use this stack's line-up, HSE06 edges for the channel, and dielectric-dependent PBE0 edges for the vibrating glass. The channel is two mirrored halves, whose backs are capped with hydrogen and face each other across a gap.", "check_against_measurements": {"summary": "Barriers for holes were compared with 18 photoemission values from three groups, mostly of simple oxides on GaN. A change of insulator within one group's values was 0.63 eV off, against 1.03 eV for predicting no change, but among the metal oxides alone it was hardly better than predicting no change. Barriers for electrons failed the same check (1.6 eV off, no better than no change), and oxynitrides, the interface's own dipole and the other properties are unchecked.", "properties": {"barrier for holes": {"bar": "missed, with an error in a change of 0.63 eV, where 0.5 was allowed and predicting no change gives 1.03", "least_change_taken_as_resolved": "0.65 eV"}}, "failed": {"barrier for electrons": "an error in a change of 1.63 eV, against a bar of 0.50 and 1.60 for predicting no change"}}, "known_limit": "Against 12 measured cases on GaN and SiC, ten of this method's conduction edges were within about 0.8 eV, as often high as low. MgO's was about 3 eV too low, and that of an oxide of Al and Ti 1.5 eV too high. So a change in the barrier for electrons between insulators was no better than predicting none.", "caveats": ["By our own rule, a cell is partly crystallised if its cations' strongest Bragg peak is over half a perfect crystal's. Glassy ones have 0.15 to 0.4 of it, and some lie between.", "The hybrid's gaps of these glasses can miss those of real films by about 2 eV either way. Silica's is 9.9 eV against a measured 8.9 (Afanas'ev and Stesmans, 2000), and MgO's barriers on GaN are 2.3 eV for holes and 0.1 for electrons, against a measured 1.2 and 2.8 (Supardan and colleagues, 2019)."], "quench_ps": 13.8, "partly_crystallised": true, "strongest_bragg_peak_of_the_cations": 0.625, "barriers_ev": {"electrons": -0.179, "holes": 2.066}, "r2scan_gap_at_one_k_point_ev": 2.16, "largest_force_left_ev_angstrom": 0.1, "structure_from_learned_potential": {"lattice_angstrom": [[9.228, 5.328, 0.0], [-9.228, 5.328, 0.0], [0.0, 0.0, 44.804]], "sites_fractional": [["Si", 0.9969, 0.5002, 0.6114], ["Si", 0.1678, 0.8372, 0.6129], ["Si", 0.0047, 0.0019, 0.6098], ["Si", 0.1686, 0.3404, 0.6121], ["Si", 0.332, 0.6682, 0.6123], ["Si", 0.3345, 0.1716, 0.6115], ["Si", 0.5021, 0.5045, 0.6132], ["Si", 0.6765, 0.839, 0.6126], ["Si", 0.5045, 0.0014, 0.6131], ["Si", 0.665, 0.334, 0.6121], ["Si", 0.8382, 0.6697, 0.6119], ["Si", 0.8395, 0.1688, 0.6107], ["C", 0.1661, 0.6692, 0.5985], ["C", 0.3366, 0.0026, 0.5989], ["C", 0.1691, 0.1728, 0.5976], ["C", 0.3353, 0.5043, 0.598], ["C", 0.5034, 0.8341, 0.5993], ["C", 0.5007, 0.337, 0.5978], ["C", 0.6703, 0.6698, 0.5988], ["C", 0.8374, 0.0025, 0.5967], ["C", 0.6693, 0.1673, 0.5983], ["C", 0.8322, 0.5005, 0.5977], ["C", 0.0038, 0.8351, 0.5969], ["C", 0.0023, 0.3369, 0.5973], ["Si", 0.1664, 0.6672, 0.5559], ["Si", 0.3339, 0.0003, 0.5561], ["Si", 0.1673, 0.1683, 0.5555], ["Si", 0.3337, 0.5007, 0.5558], ["Si", 0.5006, 0.8333, 0.5562], ["Si", 0.5001, 0.3342, 0.5558], ["Si", 0.6671, 0.6671, 0.5561], ["Si", 0.8335, 0.0001, 0.5551], ["Si", 0.6667, 0.1665, 0.5558], ["Si", 0.8329, 0.5, 0.5556], ["Si", 0.0008, 0.8332, 0.5553], ["Si", 0.0005, 0.334, 0.5553], ["C", 0.1667, 0.5, 0.5415], ["C", 0.3333, 0.8333, 0.5415], ["C", 0.1667, 1.0, 0.5415], ["C", 0.3333, 0.3333, 0.5415], ["C", 0.5, 0.6667, 0.5415], ["C", 0.5, 0.1667, 0.5415], ["C", 0.6667, 0.5, 0.5415], ["C", 0.8333, 0.8333, 0.5415], ["C", 0.6667, 1.0, 0.5415], ["C", 0.8333, 0.3333, 0.5415], ["C", 0.0, 0.6667, 0.5415], ["C", 0.0, 0.1667, 0.5415], ["Si", 0.1667, 0.5, 0.4993], ["Si", 0.3333, 0.8333, 0.4993], ["Si", 0.1667, 1.0, 0.4993], ["Si", 0.3333, 0.3333, 0.4993], ["Si", 0.5, 0.6667, 0.4993], ["Si", 0.5, 0.1667, 0.4993], ["Si", 0.6667, 0.5, 0.4993], ["Si", 0.8333, 0.8333, 0.4993], ["Si", 0.6667, 1.0, 0.4993], ["Si", 0.8333, 0.3333, 0.4993], ["Si", 0.0, 0.6667, 0.4993], ["Si", 0.0, 0.1667, 0.4993], ["C", 0.1667, 0.6667, 0.4852], ["C", 0.3333, 0.0, 0.4852], ["C", 0.1667, 0.1667, 0.4852], ["C", 0.3333, 0.5, 0.4852], ["C", 0.5, 0.8333, 0.4852], ["C", 0.5, 0.3333, 0.4852], ["C", 0.6667, 0.6667, 0.4852], ["C", 0.8333, 0.0, 0.4852], ["C", 0.6667, 0.1667, 0.4852], ["C", 0.8333, 0.5, 0.4852], ["C", 0.0, 0.8333, 0.4852], ["C", 0.0, 0.3333, 0.4852], ["Si", 0.1667, 0.6667, 0.443], ["Si", 0.3333, 0.0, 0.443], ["Si", 0.1667, 0.1667, 0.443], ["Si", 0.3333, 0.5, 0.443], ["Si", 0.5, 0.8333, 0.443], ["Si", 0.5, 0.3333, 0.443], ["Si", 0.6667, 0.6667, 0.443], ["Si", 0.8333, 0.0, 0.443], ["Si", 0.6667, 0.1667, 0.443], ["Si", 0.8333, 0.5, 0.443], ["Si", 0.0, 0.8333, 0.443], ["Si", 0.0, 0.3333, 0.443], ["C", 1.0, 0.5, 0.4291], ["C", 0.1667, 0.8333, 0.4291], ["C", 0.0, 0.0, 0.4291], ["C", 0.1667, 0.3333, 0.4291], ["C", 0.3333, 0.6667, 0.4291], ["C", 0.3333, 0.1667, 0.4291], ["C", 0.5, 0.5, 0.4291], ["C", 0.6667, 0.8333, 0.4291], ["C", 0.5, 1.0, 0.4291], ["C", 0.6667, 0.3333, 0.4291], ["C", 0.8333, 0.6667, 0.4291], ["C", 0.8333, 0.1667, 0.4291], ["Si", 1.0, 0.5, 0.3869], ["Si", 0.1667, 0.8333, 0.3869], ["Si", 0.0, 0.0, 0.3869], ["Si", 0.1667, 0.3333, 0.3869], ["Si", 0.3333, 0.6667, 0.3869], ["Si", 0.3333, 0.1667, 0.3869], ["Si", 0.5, 0.5, 0.3869], ["Si", 0.6667, 0.8333, 0.3869], ["Si", 0.5, 1.0, 0.3869], ["Si", 0.6667, 0.3333, 0.3869], ["Si", 0.8333, 0.6667, 0.3869], ["Si", 0.8333, 0.1667, 0.3869], ["C", 0.1667, 0.6667, 0.3728], ["C", 0.3333, 0.0, 0.3728], ["C", 0.1667, 0.1667, 0.3728], ["C", 0.3333, 0.5, 0.3728], ["C", 0.5, 0.8333, 0.3728], ["C", 0.5, 0.3333, 0.3728], ["C", 0.6667, 0.6667, 0.3728], ["C", 0.8333, 0.0, 0.3728], ["C", 0.6667, 0.1667, 0.3728], ["C", 0.8333, 0.5, 0.3728], ["C", 0.0, 0.8333, 0.3728], ["C", 0.0, 0.3333, 0.3728], ["H", 0.1667, 0.6667, 0.3489], ["H", 0.3333, 0.0, 0.3489], ["H", 0.1667, 0.1667, 0.3489], ["H", 0.3333, 0.5, 0.3489], ["H", 0.5, 0.8333, 0.3489], ["H", 0.5, 0.3333, 0.3489], ["H", 0.6667, 0.6667, 0.3489], ["H", 0.8333, 0.0, 0.3489], ["H", 0.6667, 0.1667, 0.3489], ["H", 0.8333, 0.5, 0.3489], ["H", 0.0, 0.8333, 0.3489], ["H", 0.0, 0.3333, 0.3489], ["Si", 0.0036, 0.505, 0.9969], ["Si", 0.1668, 0.836, 0.9998], ["Si", 0.0013, 0.004, 0.9991], ["Si", 0.1684, 0.3366, 0.9987], ["Si", 0.3347, 0.6692, 0.0009], ["Si", 0.3323, 0.163, 0.001], ["Si", 0.4982, 0.4969, 0.9996], ["Si", 0.6676, 0.8358, 0.9999], ["Si", 0.4986, 0.0006, 0.0012], ["Si", 0.6658, 0.334, 0.0001], ["Si", 0.8328, 0.6692, 0.9999], ["Si", 0.8336, 0.1659, 0.9999], ["C", 0.1667, 0.6679, 0.0137], ["C", 0.3334, 0.9989, 0.0152], ["C", 0.167, 0.1694, 0.0135], ["C", 0.333, 0.5006, 0.0138], ["C", 0.5018, 0.8356, 0.0142], ["C", 0.4999, 0.332, 0.0143], ["C", 0.6648, 0.6673, 0.0136], ["C", 0.8341, 0.001, 0.0139], ["C", 0.6677, 0.168, 0.0137], ["C", 0.8342, 0.5009, 0.0127], ["C", 0.9995, 0.8365, 0.0137], ["C", 0.0005, 0.3354, 0.0124], ["Si", 0.1662, 0.6665, 0.0558], ["Si", 0.3331, 0.9994, 0.0567], ["Si", 0.1664, 0.1672, 0.0559], ["Si", 0.3329, 0.4997, 0.056], ["Si", 0.5002, 0.8336, 0.0564], ["Si", 0.5003, 0.3333, 0.0563], ["Si", 0.6663, 0.6668, 0.0559], ["Si", 0.8337, 0.0, 0.0561], ["Si", 0.667, 0.1672, 0.0562], ["Si", 0.8338, 0.5001, 0.0556], ["Si", 0.9999, 0.8342, 0.0559], ["Si", 0.0004, 0.3341, 0.0554], ["C", 0.1667, 0.5, 0.0701], ["C", 0.3333, 0.8333, 0.0701], ["C", 0.1667, 1.0, 0.0701], ["C", 0.3333, 0.3333, 0.0701], ["C", 0.5, 0.6667, 0.0701], ["C", 0.5, 0.1667, 0.0701], ["C", 0.6667, 0.5, 0.0701], ["C", 0.8333, 0.8333, 0.0701], ["C", 0.6667, 1.0, 0.0701], ["C", 0.8333, 0.3333, 0.0701], ["C", 0.0, 0.6667, 0.0701], ["C", 0.0, 0.1667, 0.0701], ["Si", 0.1667, 0.5, 0.1124], ["Si", 0.3333, 0.8333, 0.1124], ["Si", 0.1667, 1.0, 0.1124], ["Si", 0.3333, 0.3333, 0.1124], ["Si", 0.5, 0.6667, 0.1124], ["Si", 0.5, 0.1667, 0.1124], ["Si", 0.6667, 0.5, 0.1124], ["Si", 0.8333, 0.8333, 0.1124], ["Si", 0.6667, 1.0, 0.1124], ["Si", 0.8333, 0.3333, 0.1124], ["Si", 0.0, 0.6667, 0.1124], ["Si", 0.0, 0.1667, 0.1124], ["C", 0.1667, 0.6667, 0.1265], ["C", 0.3333, 0.0, 0.1265], ["C", 0.1667, 0.1667, 0.1265], ["C", 0.3333, 0.5, 0.1265], ["C", 0.5, 0.8333, 0.1265], ["C", 0.5, 0.3333, 0.1265], ["C", 0.6667, 0.6667, 0.1265], ["C", 0.8333, 0.0, 0.1265], ["C", 0.6667, 0.1667, 0.1265], ["C", 0.8333, 0.5, 0.1265], ["C", 0.0, 0.8333, 0.1265], ["C", 0.0, 0.3333, 0.1265], ["Si", 0.1667, 0.6667, 0.1686], ["Si", 0.3333, 0.0, 0.1686], ["Si", 0.1667, 0.1667, 0.1686], ["Si", 0.3333, 0.5, 0.1686], ["Si", 0.5, 0.8333, 0.1686], ["Si", 0.5, 0.3333, 0.1686], ["Si", 0.6667, 0.6667, 0.1686], ["Si", 0.8333, 0.0, 0.1686], ["Si", 0.6667, 0.1667, 0.1686], ["Si", 0.8333, 0.5, 0.1686], ["Si", 0.0, 0.8333, 0.1686], ["Si", 0.0, 0.3333, 0.1686], ["C", 1.0, 0.5, 0.1825], ["C", 0.1667, 0.8333, 0.1825], ["C", 0.0, 0.0, 0.1825], ["C", 0.1667, 0.3333, 0.1825], ["C", 0.3333, 0.6667, 0.1825], ["C", 0.3333, 0.1667, 0.1825], ["C", 0.5, 0.5, 0.1825], ["C", 0.6667, 0.8333, 0.1825], ["C", 0.5, 1.0, 0.1825], ["C", 0.6667, 0.3333, 0.1825], ["C", 0.8333, 0.6667, 0.1825], ["C", 0.8333, 0.1667, 0.1825], ["Si", 1.0, 0.5, 0.2248], ["Si", 0.1667, 0.8333, 0.2248], ["Si", 0.0, 0.0, 0.2248], ["Si", 0.1667, 0.3333, 0.2248], ["Si", 0.3333, 0.6667, 0.2248], ["Si", 0.3333, 0.1667, 0.2248], ["Si", 0.5, 0.5, 0.2248], ["Si", 0.6667, 0.8333, 0.2248], ["Si", 0.5, 1.0, 0.2248], ["Si", 0.6667, 0.3333, 0.2248], ["Si", 0.8333, 0.6667, 0.2248], ["Si", 0.8333, 0.1667, 0.2248], ["C", 0.1667, 0.6667, 0.2389], ["C", 0.3333, 0.0, 0.2389], ["C", 0.1667, 0.1667, 0.2389], ["C", 0.3333, 0.5, 0.2389], ["C", 0.5, 0.8333, 0.2389], ["C", 0.5, 0.3333, 0.2389], ["C", 0.6667, 0.6667, 0.2389], ["C", 0.8333, 0.0, 0.2389], ["C", 0.6667, 0.1667, 0.2389], ["C", 0.8333, 0.5, 0.2389], ["C", 0.0, 0.8333, 0.2389], ["C", 0.0, 0.3333, 0.2389], ["H", 0.1667, 0.6667, 0.2627], ["H", 0.3333, 0.0, 0.2627], ["H", 0.1667, 0.1667, 0.2627], ["H", 0.3333, 0.5, 0.2627], ["H", 0.5, 0.8333, 0.2627], ["H", 0.5, 0.3333, 0.2627], ["H", 0.6667, 0.6667, 0.2627], ["H", 0.8333, 0.0, 0.2627], ["H", 0.6667, 0.1667, 0.2627], ["H", 0.8333, 0.5, 0.2627], ["H", 0.0, 0.8333, 0.2627], ["H", 0.0, 0.3333, 0.2627], ["O", 0.3149, 0.522, 0.7026], ["Y", 0.8168, 0.5874, 0.8663], ["Y", 0.2336, 0.7922, 0.8639], ["O", 0.6576, 0.3186, 0.9618], ["Y", 0.7451, 0.2933, 0.8017], ["O", 0.6981, 0.8591, 0.6494], ["O", 0.4165, 0.7984, 0.7628], ["O", 0.1454, 0.5697, 0.7568], ["N", 0.5616, 0.5068, 0.7532], ["Y", 0.2086, 0.194, 0.9332], ["N", 0.7357, 0.3267, 0.7502], ["O", 0.8106, 0.6854, 0.9059], ["O", 0.8598, 0.6787, 0.6479], ["O", 0.3657, 0.01, 0.8372], ["Y", 0.9606, 0.3511, 0.8638], ["Y", 0.639, 0.655, 0.9344], ["O", 0.4753, 0.8218, 0.8523], ["Y", 0.3417, 0.3431, 0.679], ["O", 0.1913, 0.7128, 0.8171], ["O", 0.904, 0.867, 0.7014], ["O", 0.0067, 0.9986, 0.6459], ["Hf", 0.238, 0.7996, 0.7402], ["O", 0.0317, 0.0351, 0.9028], ["Y", 0.7669, 0.7089, 0.7377], ["O", 0.841, 0.5811, 0.7074], ["O", 0.8571, 0.1693, 0.6475], ["O", 0.6715, 0.8459, 0.9626], ["O", 0.8647, 0.9925, 0.7542], ["O", 0.1664, 0.8446, 0.6502], ["Hf", 0.859, 0.0304, 0.93], ["O", 0.1739, 0.3438, 0.9612], ["Y", 0.4258, 0.5947, 0.8608], ["O", 0.7298, 0.0498, 0.6979], ["O", 0.4406, 0.2336, 0.7074], ["O", 0.085, 0.1674, 0.6992], ["O", 0.2342, 0.7377, 0.9108], ["Hf", 0.9353, 0.5006, 0.735], ["N", 0.8855, 0.1952, 0.9021], ["O", 0.9626, 0.3293, 0.8144], ["N", 0.5098, 0.2683, 0.7999], ["O", 0.4988, 0.0053, 0.964], ["Y", 0.009, 0.7535, 0.8032], ["Hf", 0.9934, 0.7523, 0.6818], ["N", 0.0274, 0.8081, 0.8557], ["Y", 0.8387, 0.3348, 0.9333], ["O", 0.4935, 0.5049, 0.6494], ["Hf", 0.4865, 0.1647, 0.9381], ["Y", 0.0084, 0.7076, 0.9321], ["O", 0.3447, 0.6764, 0.9643], ["O", 0.1738, 0.9228, 0.7129], ["O", 0.597, 0.7656, 0.7238], ["Y", 0.171, 0.5111, 0.8044], ["Y", 0.2053, 0.5306, 0.9308], ["O", 0.505, 0.9935, 0.6503], ["Y", 0.0904, 0.0491, 0.7362], ["Hf", 0.1464, 0.5083, 0.6776], ["N", 0.0104, 0.5115, 0.9582], ["Y", 0.6754, 0.0283, 0.8703], ["O", 0.3985, 0.5583, 0.8059], ["Hf", 0.8401, 0.9648, 0.7986], ["Hf", 0.5201, 0.3039, 0.7492], ["O", 0.1938, 0.5134, 0.8596], ["Y", 0.4786, 0.2287, 0.8602], ["Y", 0.3536, 0.0279, 0.6795], ["O", 0.0015, 0.0225, 0.9621], ["O", 0.5179, 0.05, 0.9032], ["O", 0.4208, 0.9053, 0.7118], ["O", 0.3202, 0.6678, 0.6497], ["O", 0.2837, 0.2012, 0.7619], ["O", 0.6818, 0.8917, 0.9072], ["O", 0.6765, 0.0227, 0.7951], ["O", 0.829, 0.6711, 0.9636], ["Y", 0.5935, 0.52, 0.8044], ["O", 0.4969, 0.4865, 0.9637], ["O", 0.8289, 0.1573, 0.9626], ["Y", 0.5154, 0.8076, 0.6782], ["O", 0.9926, 0.7095, 0.7549], ["O", 0.328, 0.174, 0.6481], ["O", 0.5697, 0.4886, 0.8552], ["O", 0.4294, 0.6147, 0.9094], ["Y", 0.432, 0.8896, 0.8066], ["Y", 0.4063, 0.5927, 0.7472], ["N", 0.3298, 0.1466, 0.9634], ["O", 0.9263, 0.4961, 0.894], ["O", 0.1623, 0.8397, 0.9641], ["O", 0.2661, 0.9351, 0.7774], ["O", 0.9921, 0.4914, 0.6482], ["O", 0.82, 0.5335, 0.8158], ["O", 0.1231, 0.6648, 0.7022], ["O", 0.7648, 0.7566, 0.7931], ["O", 0.2408, 0.1676, 0.844], ["Hf", 0.2914, 0.1129, 0.8015], ["O", 0.9711, 0.3813, 0.7043], ["Y", 0.7685, 0.2662, 0.6785], ["Y", 0.4694, 0.8454, 0.9295], ["Y", 0.6408, 0.9777, 0.7418], ["O", 0.6592, 0.3241, 0.6481], ["O", 0.862, 0.0081, 0.8444], ["O", 0.4055, 0.2396, 0.9059], ["Hf", 0.0441, 0.0054, 0.8586], ["Hf", 0.9001, 0.035, 0.677], ["O", 0.0477, 0.992, 0.8026], ["O", 0.1723, 0.3603, 0.6492], ["O", 0.7031, 0.2436, 0.8528]]}, "structure_after_r2scan": {"lattice_angstrom": [[9.228, 5.328, 0.0], [-9.228, 5.328, 0.0], [0.0, 0.0, 44.804]], "sites_fractional": [["Si", 0.9976, 0.5009, 0.611], ["Si", 0.1651, 0.8336, 0.6123], ["Si", 0.0028, 0.9999, 0.6096], ["Si", 0.1674, 0.3362, 0.6117], ["Si", 0.3296, 0.6649, 0.6123], ["Si", 0.3334, 0.1682, 0.6114], ["Si", 0.5007, 0.502, 0.6131], ["Si", 0.6743, 0.8361, 0.6123], ["Si", 0.5037, 1.0, 0.6133], ["Si", 0.6658, 0.333, 0.6123], ["Si", 0.8355, 0.6671, 0.6113], ["Si", 0.8377, 0.1669, 0.6113], ["C", 0.1661, 0.6681, 0.598], ["C", 0.3353, 0.0, 0.5991], ["C", 0.1682, 0.1698, 0.5974], ["C", 0.334, 0.5017, 0.598], ["C", 0.5015, 0.832, 0.5995], ["C", 0.5002, 0.3349, 0.5981], ["C", 0.6681, 0.6673, 0.5985], ["C", 0.8358, 0.0012, 0.5969], ["C", 0.6685, 0.1658, 0.5985], ["C", 0.8318, 0.4993, 0.5975], ["C", 0.0017, 0.8332, 0.5968], ["C", 0.001, 0.335, 0.5977], ["Si", 0.1665, 0.667, 0.5557], ["Si", 0.3338, 0.9998, 0.5561], ["Si", 0.1672, 0.1678, 0.5554], ["Si", 0.3334, 0.5002, 0.5558], ["Si", 0.5002, 0.8328, 0.5562], ["Si", 0.5001, 0.3339, 0.5559], ["Si", 0.6666, 0.6665, 0.556], ["Si", 0.8333, 1.0, 0.5552], ["Si", 0.6667, 0.1662, 0.5559], ["Si", 0.8327, 0.4996, 0.5555], ["Si", 0.0004, 0.8329, 0.5552], ["Si", 0.0001, 0.3335, 0.5555], ["C", 0.1667, 0.5, 0.5415], ["C", 0.3333, 0.8333, 0.5415], ["C", 0.1667, 1.0, 0.5415], ["C", 0.3333, 0.3333, 0.5415], ["C", 0.5, 0.6667, 0.5415], ["C", 0.5, 0.1667, 0.5415], ["C", 0.6667, 0.5, 0.5415], ["C", 0.8333, 0.8333, 0.5415], ["C", 0.6667, 1.0, 0.5415], ["C", 0.8333, 0.3333, 0.5415], ["C", 0.0, 0.6667, 0.5415], ["C", 0.0, 0.1667, 0.5415], ["Si", 0.1667, 0.5, 0.4993], ["Si", 0.3333, 0.8333, 0.4993], ["Si", 0.1667, 1.0, 0.4993], ["Si", 0.3333, 0.3333, 0.4993], ["Si", 0.5, 0.6667, 0.4993], ["Si", 0.5, 0.1667, 0.4993], ["Si", 0.6667, 0.5, 0.4993], ["Si", 0.8333, 0.8333, 0.4993], ["Si", 0.6667, 1.0, 0.4993], ["Si", 0.8333, 0.3333, 0.4993], ["Si", 0.0, 0.6667, 0.4993], ["Si", 0.0, 0.1667, 0.4993], ["C", 0.1667, 0.6667, 0.4852], ["C", 0.3333, 0.0, 0.4852], ["C", 0.1667, 0.1667, 0.4852], ["C", 0.3333, 0.5, 0.4852], ["C", 0.5, 0.8333, 0.4852], ["C", 0.5, 0.3333, 0.4852], ["C", 0.6667, 0.6667, 0.4852], ["C", 0.8333, 0.0, 0.4852], ["C", 0.6667, 0.1667, 0.4852], ["C", 0.8333, 0.5, 0.4852], ["C", 0.0, 0.8333, 0.4852], ["C", 0.0, 0.3333, 0.4852], ["Si", 0.1667, 0.6667, 0.443], ["Si", 0.3333, 0.0, 0.443], ["Si", 0.1667, 0.1667, 0.443], ["Si", 0.3333, 0.5, 0.443], ["Si", 0.5, 0.8333, 0.443], ["Si", 0.5, 0.3333, 0.443], ["Si", 0.6667, 0.6667, 0.443], ["Si", 0.8333, 0.0, 0.443], ["Si", 0.6667, 0.1667, 0.443], ["Si", 0.8333, 0.5, 0.443], ["Si", 0.0, 0.8333, 0.443], ["Si", 0.0, 0.3333, 0.443], ["C", 1.0, 0.5, 0.4291], ["C", 0.1667, 0.8333, 0.4291], ["C", 0.0, 0.0, 0.4291], ["C", 0.1667, 0.3333, 0.4291], ["C", 0.3333, 0.6667, 0.4291], ["C", 0.3333, 0.1667, 0.4291], ["C", 0.5, 0.5, 0.4291], ["C", 0.6667, 0.8333, 0.4291], ["C", 0.5, 1.0, 0.4291], ["C", 0.6667, 0.3333, 0.4291], ["C", 0.8333, 0.6667, 0.4291], ["C", 0.8333, 0.1667, 0.4291], ["Si", 1.0, 0.5, 0.3869], ["Si", 0.1667, 0.8333, 0.3869], ["Si", 0.0, 0.0, 0.3869], ["Si", 0.1667, 0.3333, 0.3869], ["Si", 0.3333, 0.6667, 0.3869], ["Si", 0.3333, 0.1667, 0.3869], ["Si", 0.5, 0.5, 0.3869], ["Si", 0.6667, 0.8333, 0.3869], ["Si", 0.5, 1.0, 0.3869], ["Si", 0.6667, 0.3333, 0.3869], ["Si", 0.8333, 0.6667, 0.3869], ["Si", 0.8333, 0.1667, 0.3869], ["C", 0.1667, 0.6667, 0.3728], ["C", 0.3333, 0.0, 0.3728], ["C", 0.1667, 0.1667, 0.3728], ["C", 0.3333, 0.5, 0.3728], ["C", 0.5, 0.8333, 0.3728], ["C", 0.5, 0.3333, 0.3728], ["C", 0.6667, 0.6667, 0.3728], ["C", 0.8333, 0.0, 0.3728], ["C", 0.6667, 0.1667, 0.3728], ["C", 0.8333, 0.5, 0.3728], ["C", 0.0, 0.8333, 0.3728], ["C", 0.0, 0.3333, 0.3728], ["H", 0.1667, 0.6667, 0.3489], ["H", 0.3333, 0.0, 0.3489], ["H", 0.1667, 0.1667, 0.3489], ["H", 0.3333, 0.5, 0.3489], ["H", 0.5, 0.8333, 0.3489], ["H", 0.5, 0.3333, 0.3489], ["H", 0.6667, 0.6667, 0.3489], ["H", 0.8333, 0.0, 0.3489], ["H", 0.6667, 0.1667, 0.3489], ["H", 0.8333, 0.5, 0.3489], ["H", 0.0, 0.8333, 0.3489], ["H", 0.0, 0.3333, 0.3489], ["Si", 0.001, 0.5015, 0.9971], ["Si", 0.1646, 0.8333, 0.9994], ["Si", 0.9994, 0.0013, 0.9994], ["Si", 0.1667, 0.3337, 0.999], ["Si", 0.3331, 0.667, 0.001], ["Si", 0.3309, 0.1613, 0.0012], ["Si", 0.4964, 0.4949, 0.9997], ["Si", 0.6661, 0.8334, 0.0], ["Si", 0.4967, 0.998, 0.0011], ["Si", 0.6637, 0.3316, 0.0], ["Si", 0.8308, 0.6672, 0.9998], ["Si", 0.8317, 0.1627, 0.0], ["C", 0.1652, 0.666, 0.0135], ["C", 0.3314, 0.9964, 0.015], ["C", 0.1655, 0.1671, 0.0137], ["C", 0.3316, 0.4987, 0.0138], ["C", 0.5004, 0.8336, 0.0141], ["C", 0.4988, 0.3306, 0.0142], ["C", 0.6635, 0.6653, 0.0136], ["C", 0.8326, 0.9987, 0.014], ["C", 0.666, 0.1659, 0.0135], ["C", 0.8324, 0.499, 0.0125], ["C", 0.9982, 0.8343, 0.0136], ["C", 0.9987, 0.3326, 0.0124], ["Si", 0.1658, 0.6662, 0.0557], ["Si", 0.3327, 0.9988, 0.0565], ["Si", 0.1662, 0.1668, 0.056], ["Si", 0.3327, 0.4994, 0.056], ["Si", 0.5, 0.8333, 0.0563], ["Si", 0.5001, 0.333, 0.0563], ["Si", 0.666, 0.6665, 0.0559], ["Si", 0.8334, 0.9995, 0.0562], ["Si", 0.6666, 0.1667, 0.0561], ["Si", 0.8333, 0.4997, 0.0555], ["Si", 0.9996, 0.8338, 0.0558], ["Si", 0.0, 0.3336, 0.0554], ["C", 0.1667, 0.5, 0.0701], ["C", 0.3333, 0.8333, 0.0701], ["C", 0.1667, 1.0, 0.0701], ["C", 0.3333, 0.3333, 0.0701], ["C", 0.5, 0.6667, 0.0701], ["C", 0.5, 0.1667, 0.0701], ["C", 0.6667, 0.5, 0.0701], ["C", 0.8333, 0.8333, 0.0701], ["C", 0.6667, 1.0, 0.0701], ["C", 0.8333, 0.3333, 0.0701], ["C", 0.0, 0.6667, 0.0701], ["C", 0.0, 0.1667, 0.0701], ["Si", 0.1667, 0.5, 0.1124], ["Si", 0.3333, 0.8333, 0.1124], ["Si", 0.1667, 1.0, 0.1124], ["Si", 0.3333, 0.3333, 0.1124], ["Si", 0.5, 0.6667, 0.1124], ["Si", 0.5, 0.1667, 0.1124], ["Si", 0.6667, 0.5, 0.1124], ["Si", 0.8333, 0.8333, 0.1124], ["Si", 0.6667, 1.0, 0.1124], ["Si", 0.8333, 0.3333, 0.1124], ["Si", 0.0, 0.6667, 0.1124], ["Si", 0.0, 0.1667, 0.1124], ["C", 0.1667, 0.6667, 0.1265], ["C", 0.3333, 0.0, 0.1265], ["C", 0.1667, 0.1667, 0.1265], ["C", 0.3333, 0.5, 0.1265], ["C", 0.5, 0.8333, 0.1265], ["C", 0.5, 0.3333, 0.1265], ["C", 0.6667, 0.6667, 0.1265], ["C", 0.8333, 0.0, 0.1265], ["C", 0.6667, 0.1667, 0.1265], ["C", 0.8333, 0.5, 0.1265], ["C", 0.0, 0.8333, 0.1265], ["C", 0.0, 0.3333, 0.1265], ["Si", 0.1667, 0.6667, 0.1686], ["Si", 0.3333, 0.0, 0.1686], ["Si", 0.1667, 0.1667, 0.1686], ["Si", 0.3333, 0.5, 0.1686], ["Si", 0.5, 0.8333, 0.1686], ["Si", 0.5, 0.3333, 0.1686], ["Si", 0.6667, 0.6667, 0.1686], ["Si", 0.8333, 0.0, 0.1686], ["Si", 0.6667, 0.1667, 0.1686], ["Si", 0.8333, 0.5, 0.1686], ["Si", 0.0, 0.8333, 0.1686], ["Si", 0.0, 0.3333, 0.1686], ["C", 1.0, 0.5, 0.1825], ["C", 0.1667, 0.8333, 0.1825], ["C", 0.0, 0.0, 0.1825], ["C", 0.1667, 0.3333, 0.1825], ["C", 0.3333, 0.6667, 0.1825], ["C", 0.3333, 0.1667, 0.1825], ["C", 0.5, 0.5, 0.1825], ["C", 0.6667, 0.8333, 0.1825], ["C", 0.5, 1.0, 0.1825], ["C", 0.6667, 0.3333, 0.1825], ["C", 0.8333, 0.6667, 0.1825], ["C", 0.8333, 0.1667, 0.1825], ["Si", 1.0, 0.5, 0.2248], ["Si", 0.1667, 0.8333, 0.2248], ["Si", 0.0, 0.0, 0.2248], ["Si", 0.1667, 0.3333, 0.2248], ["Si", 0.3333, 0.6667, 0.2248], ["Si", 0.3333, 0.1667, 0.2248], ["Si", 0.5, 0.5, 0.2248], ["Si", 0.6667, 0.8333, 0.2248], ["Si", 0.5, 1.0, 0.2248], ["Si", 0.6667, 0.3333, 0.2248], ["Si", 0.8333, 0.6667, 0.2248], ["Si", 0.8333, 0.1667, 0.2248], ["C", 0.1667, 0.6667, 0.2389], ["C", 0.3333, 0.0, 0.2389], ["C", 0.1667, 0.1667, 0.2389], ["C", 0.3333, 0.5, 0.2389], ["C", 0.5, 0.8333, 0.2389], ["C", 0.5, 0.3333, 0.2389], ["C", 0.6667, 0.6667, 0.2389], ["C", 0.8333, 0.0, 0.2389], ["C", 0.6667, 0.1667, 0.2389], ["C", 0.8333, 0.5, 0.2389], ["C", 0.0, 0.8333, 0.2389], ["C", 0.0, 0.3333, 0.2389], ["H", 0.1667, 0.6667, 0.2627], ["H", 0.3333, 0.0, 0.2627], ["H", 0.1667, 0.1667, 0.2627], ["H", 0.3333, 0.5, 0.2627], ["H", 0.5, 0.8333, 0.2627], ["H", 0.5, 0.3333, 0.2627], ["H", 0.6667, 0.6667, 0.2627], ["H", 0.8333, 0.0, 0.2627], ["H", 0.6667, 0.1667, 0.2627], ["H", 0.8333, 0.5, 0.2627], ["H", 0.0, 0.8333, 0.2627], ["H", 0.0, 0.3333, 0.2627], ["O", 0.3047, 0.5046, 0.7024], ["Y", 0.8057, 0.5686, 0.866], ["Y", 0.222, 0.7681, 0.8634], ["O", 0.6541, 0.3137, 0.9615], ["Y", 0.7353, 0.2694, 0.8011], ["O", 0.6932, 0.8516, 0.6491], ["O", 0.4041, 0.7735, 0.7622], ["O", 0.1301, 0.5429, 0.7568], ["N", 0.553, 0.4843, 0.7525], ["Y", 0.2006, 0.1831, 0.9334], ["N", 0.7252, 0.3024, 0.7493], ["O", 0.7995, 0.6663, 0.9054], ["O", 0.8508, 0.6736, 0.6474], ["O", 0.3575, 0.986, 0.8369], ["Y", 0.9493, 0.3335, 0.8636], ["Y", 0.6339, 0.649, 0.9344], ["O", 0.4649, 0.7991, 0.8524], ["Y", 0.344, 0.3352, 0.6784], ["O", 0.1781, 0.6862, 0.8169], ["O", 0.8972, 0.8501, 0.7004], ["O", 0.0046, 0.9976, 0.6456], ["Hf", 0.2274, 0.7777, 0.7394], ["O", 0.0243, 0.0171, 0.9029], ["Y", 0.7585, 0.6893, 0.7367], ["O", 0.8311, 0.5623, 0.7067], ["O", 0.8499, 0.1635, 0.6484], ["O", 0.6698, 0.8419, 0.9626], ["O", 0.848, 0.9603, 0.754], ["O", 0.1595, 0.8354, 0.6498], ["Hf", 0.8523, 0.0193, 0.9306], ["O", 0.1712, 0.3376, 0.9615], ["Y", 0.4158, 0.5728, 0.8611], ["O", 0.7158, 0.0237, 0.6983], ["O", 0.4416, 0.2161, 0.7063], ["O", 0.0756, 0.1514, 0.7002], ["O", 0.2278, 0.7275, 0.9106], ["Hf", 0.9237, 0.4781, 0.7339], ["N", 0.8816, 0.1827, 0.9023], ["O", 0.9519, 0.3047, 0.8144], ["N", 0.5007, 0.245, 0.7994], ["O", 0.4952, 0.0009, 0.9638], ["Y", 0.9975, 0.73, 0.8027], ["Hf", 0.9838, 0.7312, 0.6807], ["N", 0.0187, 0.79, 0.8551], ["Y", 0.8349, 0.325, 0.9336], ["O", 0.4912, 0.5024, 0.6495], ["Hf", 0.4817, 0.1588, 0.9384], ["Y", 0.0017, 0.6983, 0.9323], ["O", 0.3428, 0.6732, 0.9644], ["O", 0.1643, 0.9028, 0.7129], ["O", 0.5849, 0.7412, 0.7234], ["Y", 0.1598, 0.4851, 0.8041], ["Y", 0.2026, 0.5231, 0.932], ["O", 0.5062, 0.994, 0.6508], ["Y", 0.0771, 0.0259, 0.736], ["Hf", 0.1353, 0.4893, 0.6767], ["N", 0.0056, 0.5051, 0.9581], ["Y", 0.6654, 0.0086, 0.8697], ["O", 0.3895, 0.5379, 0.8054], ["Hf", 0.8294, 0.9392, 0.7987], ["Hf", 0.5111, 0.2819, 0.7487], ["O", 0.1845, 0.4921, 0.8591], ["Y", 0.4688, 0.2037, 0.8604], ["Y", 0.3404, 0.0092, 0.6788], ["O", 0.9993, 0.0186, 0.9622], ["O", 0.5135, 0.0426, 0.9025], ["O", 0.4108, 0.8865, 0.7115], ["O", 0.315, 0.6594, 0.6496], ["O", 0.2753, 0.1777, 0.7614], ["O", 0.675, 0.8804, 0.9073], ["O", 0.6637, 0.9978, 0.795], ["O", 0.8263, 0.6698, 0.9634], ["Y", 0.5827, 0.4959, 0.8043], ["O", 0.4938, 0.4844, 0.9638], ["O", 0.8258, 0.151, 0.9627], ["Y", 0.5099, 0.7902, 0.678], ["O", 0.9806, 0.6882, 0.7546], ["O", 0.3264, 0.1663, 0.648], ["O", 0.5594, 0.4666, 0.8547], ["O", 0.4215, 0.6028, 0.9092], ["Y", 0.4194, 0.8611, 0.8063], ["Y", 0.3951, 0.5682, 0.7467], ["N", 0.3288, 0.1457, 0.9636], ["O", 0.9171, 0.4804, 0.8933], ["O", 0.1581, 0.8346, 0.9635], ["O", 0.2565, 0.9105, 0.7775], ["O", 0.9995, 0.5036, 0.6476], ["O", 0.8111, 0.5098, 0.8157], ["O", 0.1144, 0.645, 0.7024], ["O", 0.7536, 0.7317, 0.7946], ["O", 0.23, 0.1423, 0.8438], ["Hf", 0.2813, 0.0884, 0.8012], ["O", 0.9515, 0.361, 0.7017], ["Y", 0.7354, 0.2329, 0.6799], ["Y", 0.4625, 0.8389, 0.9294], ["Y", 0.6286, 0.9525, 0.742], ["O", 0.6634, 0.3243, 0.6482], ["O", 0.8504, 0.9843, 0.8446], ["O", 0.3961, 0.2254, 0.9054], ["Hf", 0.0331, 0.9852, 0.859], ["Hf", 0.8932, 0.0225, 0.6768], ["O", 0.037, 0.9713, 0.8009], ["O", 0.169, 0.3487, 0.649], ["O", 0.6945, 0.2227, 0.8523]]}, "definitions": "The barrier for holes is the channel's valence edge less the insulator's, and that for electrons is the insulator's conduction edge less the channel's. By our own rule, the glass's valence edge passes over one filled level for every 20 anions, which in oxides usually puts it 0.2 to 0.7 eV under the highest, and with nitrogen can put it further. Its conduction edge passes over up to as many empty levels that are spread over fewer than ten atoms.", "run_times": ["r²SCAN and HSE06 on the channel's crystal (8 atoms): 8 s on 16 vCPUs (Intel Xeon).", "melt, quench and vibrations of the glass with PET-MAD, 6 runs (103 atoms): 1,022 to 2,383 s each on 4 vCPUs (AMD EPYC, Intel Xeon).", "r²SCAN relaxation of the glass in the DFT code, 6 runs (103 atoms): 270 to 509 s each on 16 vCPUs (AMD EPYC, Intel Xeon).", "levels of the glass in the DFT code, once with HSE06 and twice with dielectric-dependent PBE0, 6 runs (103 atoms): 287 to 366 s each on 16 vCPUs (AMD EPYC).", "melt and quench of the insulator on the channel with PET-MAD, 10 runs (272 atoms): 714 to 2,335 s each on 16 vCPUs (AMD EPYC, Intel Xeon).", "r²SCAN relaxation of the stack in the DFT code, 10 runs (368 atoms): 187 to 953 s each on 16 vCPUs (AMD EPYC, Intel Xeon)."]}